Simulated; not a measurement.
{"formula": "La6Ir2Te3Se", "space_group": "C2/m", "property": "band gap", "method": {"name": "HSE06, without phonons or spin–orbit coupling, but for the values that name the coupling", "program": "dft", "known_error": "In our tests HSE06 closed several narrow gaps, of up to 0.3 eV, and an optical one of 0.75 eV. A zero can also be false where the real crystal has a lower symmetry."}, "notes": ["The calculation keeps the crystal's symmetry, so it could miss a gap that needs orbitals or charges to order, or atoms to pair."], "structure": {"cell": {"a": 19.5, "b": 4.32, "c": 9.132, "beta": 106.7}, "sites": [["La", "4i", 0.1682, 0, 0.6207], ["La", "4i", 0.1772, 0, 0.065], ["La", "4i", 0.4821, 0, 0.2488], ["Ir", "4i", 0.3328, 0, 0.1653], ["Te", "2a", 0, 0, 0], ["Te", "4i", 0.3411, 0, 0.6601], ["Se", "2c", 0, 0, 0.5]], "relaxed_in": "r²SCAN+rVV10", "starting_structure": "a calculated one from the Alexandria database"}, "values": {"band_gap_eV": 0.0, "band_gap_with_spin_orbit_eV": 0.0}, "ground_state": {"method": "r²SCAN+rVV10", "program": "dft", "energy_above_hull_meV_per_atom": 0, "band_gap_eV": 0.0, "band_gap_with_spin_orbit_eV": 0.0, "magnetic_order": "none"}, "notes_on_the_results": {"notes": ["When HSE06 is made self-consistent with spin–orbit coupling, there is still no gap."]}, "run_times": {"this_property": ["HSE06 single point with band energies (12 atoms, 60 k-points, bands at 8 k-points): 47 s on 32 vCPUs (AMD EPYC).", "HSE06 single point (12 atoms, 60 k-points): 25 s on 32 vCPUs (AMD EPYC).", "r²SCAN+SOC single point with band energies (12 atoms, 80 k-points, with a search for the band edges over many further k-points): 85 s on 16 vCPUs (AMD EPYC).", "HSE06+SOC single point with band energies (12 atoms, 60 k-points, bands at 3 k-points): 10 min on 16 vCPUs (AMD EPYC).", "r²SCAN single point, 2 runs (12 atoms): 14 s (24 k-points) and 26 s (108 k-points) on 4 vCPUs (AMD EPYC).", "r²SCAN single point (12 atoms, 288 k-points): 20 s on 16 vCPUs (AMD EPYC).", "r²SCAN single point with band energies (12 atoms, 135 k-points, bands at 196 k-points): 26 s on 16 vCPUs (AMD EPYC).", "Together these used 4.0 vCPU-hours."]}}